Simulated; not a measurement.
{"film": "amorphous InGaZnO₄ (cooled at 3 K/ps)", "defect": "an oxygen vacancy", "method": "Plane-wave PAW DFT in VASP 6.6.1, with the potentials In_d, Ga_d_GW, Zn, O and H, at 450 eV, in a periodic amorphous cell of about 72 metal atoms, made self-consistent at the one k-point (¼, ¼, ¼). Each run begins with a rough one in PBEsol, which in a charged cell gives a BRMIX warning, as it starts from neutral atoms. Every run is a single point at a structure that r²SCAN relaxed in our DFT code, in a cell that a learned potential had quenched. A defect's structure is a minimum from a search about one site. It needn't be the lowest there, nor its charge the stable one. The cell has one defect for about 100 O, and a uniform background cancels any charge. Its O are matched to the perfect film's by the least movement, which also names any vacant site, and a distance from the defect is from the nearest of that site and its H. The O K edge is the absorption of X-rays by one O's 1s electron, in the dipole approximation, as the mean of three polarisations. The cell is made self-consistent, without spin, with a whole 1s electron or half of one taken from that O and from the cell, in the meta-GGA r²SCAN or LAK. With that density held, the empty levels are found at four special k-points. A line's energy is its level, plus the cost in total energy of the whole hole in the same functional, plus one constant for each method, which puts crystalline ZnO's highest peak at 537.6 eV, the median of seven published spectra, which span 1.1 eV. Lines are Gaussians, 1 eV wide at half height, and there are no vibrations or excitations of a second electron. Everything is for 528 to 548 eV. The edge is where the cross-section first reaches 0.25 Mb, the mean energy is weighted by it, and a peak is a maximum that stands out by 3% of the highest. An initial-state shift is the depth of r²SCAN's 1s level with no hole, less the mean in the perfect cell. For that, the levels of the half of the atoms that lie furthest from the defect are aligned with the perfect cell's. The O is the hydroxyl's, or at a vacancy the one within 4 Å whose level the vacancy changes most, up or down. It's compared with the O at the same site of the perfect film. A film's spectrum would be the mean over all its O. In, Ga and Zn count as bonded to O within 2.65, 2.35 and 2.5 Å, and to H within 2.45, 2.2 and 2.25, and H to O within 1.3.", "film's_making": "The film is modelled by 8 cubic, periodic and stoichiometric cells of 168 atoms, with no surface and no hydrogen of their own. A learned potential cooled each from a melt, at 3 K/ps from 1,900 to 700 K, at no pressure. r²SCAN relaxed the cells to zero pressure, though a cube keeps a shear stress of about 1 GPa, and aged them: it put a vacancy (neutral, and +2) or a proton at each O, or a hydride beside each metal atom, relaxed, undid that and relaxed again, and kept any form that was over 0.04 eV lower with no O–O or metal–metal bond. A wider search can still find lower ones. A sputtered or ALD film isn't made so, and its structure may differ.", "known_errors": "At three sites in r²SCAN with a whole hole, a 3×3×3 mesh in place of the four k-points changed the cross-section by 1% on average, and moved the edge and peaks by at most 0.1 eV, though a faint peak can come or go. No larger cell was tried, and no second code has repeated a spectrum.", "lab_check": "Six measured peaks of crystalline β-Ga₂O₃, In₂O₃ and Mg(OH)₂ were compared with our nearest ones. On the scale that we had fixed beforehand, from the highest peaks of ZnO and MgO, r²SCAN's with a whole hole were 1.0 eV off on average, or 30% of the peaks' spacing, which misses our bar of 15%. That matched different peaks of MgO, so after seeing the spectra we set the scale here on ZnO alone. On it the miss is 0.5 eV (15%) with a whole hole in either functional, which is no fresh test. Half a hole does as well on the oxides, but gives no separate first peak in the hydroxide. The heights weren't checked, and we found no measured spectrum of a film like these or of a defect.", "series": "O K edges: oxygen vacancies in amorphous InGaZnO₄ (cooled at 3 K/ps)", "cell": {"name": "cell 3, site 115", "atoms_with_no_defect": "In24 Ga24 Zn24 O96", "side_Å": 12.85, "film's_density_g/cm³": 5.88}, "charge": "0", "metals_about_the_vacant_site_in_the_perfect_film": "InGa2", "atoms_within_4_Å_of_the_defect_or_described_below,_by_their_numbers_in_this_cell,_xyz_in_Å": "the vacant site: 0.00 0.00 0.00; Ga 47: 0.73 1.31 -0.76; In 2: -1.71 -0.09 -0.75; Ga 30: -0.41 -1.29 1.95; O 133: 0.50 -2.28 0.63; O 120: -1.99 -0.29 1.67; O 110: 2.49 0.84 -1.08; O 144: 1.26 -0.83 2.58; O 130: -0.05 1.82 -2.40; O 115: 0.79 3.02 -0.01; O 161: -2.44 -2.03 -0.43; In 21: 2.54 -1.15 -1.82; O 155: 0.01 2.14 2.67; O 139: 1.02 -0.93 -3.15; Ga 38: 2.33 -2.14 1.35; Ga 34: -0.57 3.22 1.23; O 154: -2.30 2.56 1.01; O 121: -1.96 -0.24 -3.04; Ga 29: -0.24 0.33 -3.61; Ga 28: -2.65 1.33 2.32; O 163: 3.49 -1.49 0.00", "O": "atom 130", "is": "the most changed O within 4 Å", "neighbours_(and_how_many_O_each_metal_has)": "Ga at 1.88 Å (4 O), Ga at 1.89 Å (3 O), Ga at 1.92 Å (4 O)", "from_the_defect_Å": 3.01, "in_the_perfect_film": "Ga at 1.90 Å (4 O), Ga at 1.90 Å (4 O), Ga at 1.98 Å (4 O)", "moved_from_there_Å": 0.48, "initial-state_shift_in_r²SCAN_eV": 0.04, "of_which_the_change_from_the_perfect_film_eV": -0.47, "absorption_in_the_perfect_film": {"cross-section_in_Mb_at_every_0.5_eV_from_528_eV": {"r²SCAN, whole hole": "0.00 0.00 0.00 0.00 0.00 0.00 0.00 0.01 0.05 0.16 0.33 0.53 0.75 0.99 1.14 0.99 0.90 0.99 0.98 0.94 0.94 0.93 0.94 0.95 0.85 0.69 0.55 0.47 0.40 0.31 0.23 0.21 0.23 0.24 0.24 0.24 0.23 0.24 0.25 0.28 0.32", "r²SCAN, half a hole": "0.00 0.00 0.00 0.00 0.00 0.00 0.02 0.05 0.11 0.20 0.30 0.44 0.61 0.78 0.91 0.90 0.91 0.96 1.06 1.21 1.14 1.01 1.16 1.36 1.25 1.03 0.88 0.74 0.54 0.37 0.30 0.31 0.31 0.30 0.29 0.27 0.27 0.26 0.28 0.31 0.35", "LAK, whole hole": "0.00 0.00 0.00 0.00 0.00 0.00 0.00 0.02 0.06 0.17 0.35 0.53 0.73 0.94 1.09 0.99 0.91 0.97 0.93 0.89 0.89 0.89 0.89 0.90 0.82 0.67 0.53 0.45 0.39 0.30 0.22 0.21 0.23 0.24 0.24 0.23 0.22 0.24 0.25 0.28 0.32"}, "peaks_in_eV_(and_Mb)": {"r²SCAN, whole hole": "535.0 (1.14), 536.7 (1.00)", "r²SCAN, half a hole": "537.6 (1.22), 539.5 (1.36)", "LAK, whole hole": "535.0 (1.09), 536.6 (0.97)"}, "edge_eV": {"r²SCAN, whole hole": 532.79, "r²SCAN, half a hole": 532.78, "LAK, whole hole": 532.72}, "mean_energy_eV": {"r²SCAN, whole hole": 538.51, "r²SCAN, half a hole": 538.95, "LAK, whole hole": 538.5}}, "absorption_with_the_defect": {"cross-section_in_Mb_at_every_0.5_eV_from_528_eV": {"r²SCAN, whole hole": "0.00 0.00 0.00 0.00 0.00 0.01 0.03 0.10 0.19 0.26 0.29 0.40 0.56 0.77 0.92 1.03 1.05 0.88 0.88 0.96 0.91 0.92 0.97 0.85 0.70 0.60 0.55 0.54 0.47 0.37 0.30 0.28 0.30 0.32 0.35 0.35 0.34 0.34 0.34 0.35 0.35", "r²SCAN, half a hole": "0.00 0.00 0.00 0.00 0.01 0.04 0.09 0.16 0.21 0.22 0.26 0.33 0.48 0.65 0.82 0.98 0.95 0.89 0.97 0.99 0.98 1.12 1.26 1.18 1.02 0.90 0.82 0.74 0.60 0.46 0.39 0.37 0.39 0.40 0.40 0.40 0.39 0.39 0.40 0.40 0.41", "LAK, whole hole": "0.00 0.00 0.00 0.00 0.00 0.01 0.04 0.11 0.20 0.25 0.29 0.40 0.55 0.77 0.93 1.04 1.01 0.83 0.84 0.92 0.86 0.88 0.93 0.82 0.67 0.57 0.54 0.53 0.44 0.34 0.29 0.28 0.30 0.33 0.34 0.34 0.33 0.33 0.34 0.34 0.34"}, "peaks_in_eV_(and_Mb)": {"r²SCAN, whole hole": "535.8 (1.08), 537.5 (0.96), 538.9 (0.97)", "r²SCAN, half a hole": "535.6 (0.99), 539.0 (1.26)", "LAK, whole hole": "535.7 (1.06), 537.5 (0.92), 538.9 (0.93)"}, "edge_eV": {"r²SCAN, whole hole": 532.43, "r²SCAN, half a hole": 532.91, "LAK, whole hole": 532.46}, "mean_energy_eV": {"r²SCAN, whole hole": 538.9, "r²SCAN, half a hole": 539.28, "LAK, whole hole": 538.87}}, "change_from_the_perfect_film_eV": {"edge": {"r²SCAN, whole hole": -0.36, "r²SCAN, half a hole": 0.13, "LAK, whole hole": -0.27}, "mean energy": {"r²SCAN, whole hole": 0.39, "r²SCAN, half a hole": 0.33, "LAK, whole hole": 0.37}}, "run_times": ["r²SCAN ground state, with core levels and field gradients, in VASP, 2 runs (167 to 168 atoms): 585 to 847 s each on 16 vCPUs (AMD EPYC, Intel Xeon).", "r²SCAN single point with a core hole, and its absorption at that density, in VASP, 2 runs (167 to 168 atoms): 1,907 to 1,933 s each on 16 vCPUs (Intel Xeon).", "r²SCAN single point with half a core hole, and its absorption at that density, in VASP, 2 runs (167 to 168 atoms): 2,024 to 2,146 s each on 16 vCPUs (AMD EPYC).", "LAK single point with a core hole, and its absorption at that density, in VASP, 2 runs (167 to 168 atoms): 1,852 to 2,145 s each on 16 vCPUs (AMD EPYC, Intel Xeon).", "LAK ground state, with core levels and field gradients, in VASP, 2 runs (167 to 168 atoms): 971 to 1,020 s each on 16 vCPUs (AMD EPYC)."]}